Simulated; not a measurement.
{"formula": "NaAsS2", "space_group": "P2_1/c", "property": "the band gap as a Kohn–Sham gap plus an explicit derivative discontinuity", "method": {"name": "the GLLB-SC potential, starting from the crystal as relaxed in r²SCAN", "program": "GPAW 26.7.0", "run_in": "GLLB-SC", "in_general": "Kuisma and colleagues' potential (2010) models exact exchange, and jumps when an electron is added. It runs self-consistently on the ground state's structure, in any antiferromagnetic order, without spin–orbit coupling. Against measured gaps (Tran and Blaha's list, 2017), at measured cells, ours err by 0.35 eV without bias for 29 common s–p semiconductors. They average 0.8 eV too high for 19 wide-gap insulators, and 0.9 too low for four copper(I) compounds. GPAW gives the levels and the discontinuity, and our own scripts find the band edges. Any check in JDFTx uses pseudopotentials from an atomic solver of our own, since it can't read GPAW's files."}, "values": {"band_gap_in_GLLB-SC_in_eV": 2.37, "excess_of_the_least_direct_gap_over_the_band_gap_in_GLLB-SC_in_eV": 0}, "structure": {"cell": {"a": 5.855, "b": 11.526, "c": 5.608, "beta": 90.65}, "sites": [["Na", "4e", -0.0013, 0.1248, 0.2631], ["As", "4e", 0.4423, 0.1444, 0.7499], ["S", "4e", 0.0725, 0.1258, 0.7644], ["S", "4e", 0.4942, 0.6606, 0.1605]], "relaxed_in": "r²SCAN", "starting_structure": "a measured one from the Crystallography Open Database"}, "notes_on_the_results": {"notes": ["Band gap in GLLB-SC, by GPAW, on the structure that r²SCAN gave: 2.37 eV, direct, at the zone-boundary point k = (0.5, 0, 0). Here k is in the reciprocal axes of the conventional cell.", "The Kohn–Sham levels lie 1.62 eV apart, and the derivative discontinuity raises the empty ones by 0.75 eV.", "Band gap in r²SCAN itself, by our DFT code in the ground state: 1.55 eV, direct, at the zone-boundary point k = (0.5, 0, 0)."]}, "run_times": {"this_calculation": ["GPAW, GLLB-SC ground state and band-edge search (16 atoms, 24 k-points): 3.4 min on 16 vCPUs (AMD EPYC)."]}}